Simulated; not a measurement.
{"formula": "Rb2Np3O8(TeO3)2", "space_group": "P-1", "property": "magnetic ground state among collinear orders", "method": {"name": "r²SCAN+U (U = 1 eV on Np)", "program": "dft", "known_error": "Our tests don't give its error for the magnetic order of a compound of Np or Pu, and it can choose the wrong order, or give one to a crystal that really has none."}, "notes": ["The moments are spins alone, and a site's is that within a sphere whose radius is about 0.4 of its atom's shortest bond.", "A label such as Np1 counts that element's sites, in the structure's order.", "The values with spin–orbit coupling rest on a further run, with no atom moved and the spins started along c. All the others leave it out. A small change in an actinide's spin doesn't show that the coupling matters little.", "The moments on neptunium are the spins alone, without the orbital moment, which opposes the spin and is usually as large or larger. The real moments on neptunium, and their order, may be quite different, or they may vanish.", "With spin–orbit coupling a gap in r²SCAN+U is usually too narrow, so it needn't be nearer the real one than the gap without."], "caution": "Some of these results are doubtful; see the notes after them.", "values": {"magnetic_order": "antiferromagnetic", "kind_of_order_is_decided_in_this_method": true, "net_moment_μB_per_formula_unit": 0.0, "site_moments_μB": {"Np1": [0.84, -0.84], "Np2": [0.81, -0.81], "O2": [0.04, -0.04], "O6": [0.04, -0.04], "O7": [0.04, -0.04]}, "with_spin_orbit": {"sizes_of_spin_moments_μB": {"Np": 0.75}}, "without_it_on_the_same_k_points": {"sizes_of_spin_moments_μB": {"Np": 0.82}}, "list_of_orders": [{"order": "the ground state's order (spins opposed in all of the Np2–Np2 pairs at 3.77 Å, none of the Np1–Np2 pairs at 3.84 Å, all at 4.07 Å, all of the Np2–Np2 pairs at 5.91 Å and none at 6.00 Å)", "energy_meV_per_magnetic_atom": -2.0}, {"order": "spins opposed in all of the Np2–Np2 pairs at 3.77 Å, none of the Np1–Np2 pairs at 3.84 Å, all at 4.07 Å, none of the Np2–Np2 pairs at 5.91 Å and none at 6.00 Å", "energy_meV_per_magnetic_atom": -2.0}, {"order": "spins opposed in all of the Np2–Np2 pairs at 3.77 Å, none of the Np1–Np2 pairs at 3.84 Å, all at 4.07 Å, all of the Np2–Np2 pairs at 5.91 Å and all at 6.00 Å", "energy_meV_per_magnetic_atom": -2.0}, {"order": "parallel spins", "energy_meV_per_magnetic_atom": 0}]}, "structure": {"cell": {"a": 6.962, "b": 7.126, "c": 8.242, "alpha": 106.13, "beta": 100.44, "gamma": 99.63}, "sites": [["Rb", "2i", 0.291, 0.6155, 0.1725], ["Np", "1a", 0, 0, 0], ["Np", "2i", 0.4017, 0.8259, 0.7694], ["Te", "2i", 0.1502, 0.3155, 0.4747], ["O", "2i", 0.0299, 0.7755, 0.746], ["O", "2i", 0.0404, 0.2064, 0.9152], ["O", "2i", 0.1963, 0.5903, 0.4972], ["O", "2i", 0.3184, 0.9909, 0.0305], ["O", "2i", 0.3652, 0.2634, 0.3773], ["O", "2i", 0.3856, 0.0295, 0.6863], ["O", "2i", 0.404, 0.6124, 0.8448]], "relaxed_in": "r²SCAN+U (U = 1 eV on Np)", "starting_structure": "a guess, made by putting other elements into another crystal's structure, and relaxing or resizing it with learned potentials"}, "ground_state": {"method": "r²SCAN+U", "program": "dft", "energy_above_hull_meV_per_atom": 0}, "notes_on_the_results": {"notes": ["By their coarse meshes of k-points, the list's energies can be several meV off.", "Spins are opposed in all of the Np2–Np2 pairs at 3.77 Å and in none of the Np1–Np2 pairs at 3.84 Å. The spins form alternating (1 −1 2) layers, 3.2 Å apart.", "This is the lowest state found from 18 collinear starts. The list's distances and energies, per Np, are from rougher runs with fewer k-points, on the structure relaxed from parallel spins. With the full k-points, and relaxed only where that promised a gain, this state lies 2.0 meV per Np below parallel spins. Relaxing this order promised next to no gain, so its structure is the one to which the parallel start relaxed. The list leaves out further states, from −2.0 up.", "The electrons with a U may settle in several states, and this is the lowest that a search found in this cell.", "The ground state's band edges weren't searched for again with spin–orbit coupling, so its gap with that may be too wide."]}}